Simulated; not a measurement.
{"formula": "BiF5", "space_group": "I4/m", "property": "refractive index and optical absorption", "method": {"name": "r²SCAN+rVV10 by independent particles, moved to HSE06's gap, without excitons, local fields, phonons or spin–orbit coupling", "program": "dft", "known_error": "In our tests on 54 crystals with direct gaps over 1.2 eV, it missed the refractive index measured below the gap by 3% on average, while Abbe numbers were about a quarter too high, and absorption near the edge was often only half the measured."}, "notes": ["Local fields would lower the index and the absorption most for light polarised perpendicular to its chains.", "The onsets rest on HSE06's gap, which is too narrow in such halides, and leave out excitons, which lower a real edge and so take back part of that error. In our tests on five, that gap lay from 1.5 eV under the measured edge of absorption to 0.3 above it.", "The remaining notes are on the crystal's structure and ground state.", "The gap of a halide in r²SCAN+rVV10 is typically 25 to 35% too narrow, by our tests."], "caution": "The crystal's structure or ground state is in some doubt; see the notes after the results.", "values": {"refractive_index_at_long_wavelengths": 1.65, "electronic_permittivity": 2.72, "refractive_index_at_589_nm": 1.68, "refractive_index_at_589_nm_by_polarisation": {"across c": 1.72, "along c": 1.59}, "birefringence_at_long_wavelengths": 0.125, "birefringence_at_589_nm": 0.136, "abbe_number": 29, "onset_of_direct_absorption_at_1_per_μm_eV": 4.44, "onset_above_band_gap_eV": 0.33, "onset_of_direct_absorption_at_10_per_μm_eV": 4.58, "direct_absorption_at_589_nm_per_μm": 0, "efficiency_of_an_ideal_solar_cell_0.5_μm_thick_by_direct_absorption_percent": 0.0}, "structure": {"cell": {"a": 6.29, "c": 4.26}, "sites": [["Bi", "2a", 0, 0, 0], ["F", "2b", 0, 0, 0.5], ["F", "8h", 0.1019, 0.2954, 0]], "relaxed_in": "r²SCAN+rVV10", "starting_structure": "a measured one from the Crystallography Open Database"}, "ground_state": {"method": "r²SCAN+rVV10", "program": "dft", "energy_above_hull_meV_per_atom": 0, "magnetic_order": "none"}, "notes_on_the_results": {"notes": ["Every transition is moved up by 1.41 eV, which makes the least direct gap 4.44 eV, as in HSE06. The band gap in HSE06 is 4.11 eV, and without phonons nothing is absorbed between the two.", "The transition across r²SCAN+rVV10's least direct gap, at Γ, is allowed: its Kane energy 2|p|²/m is 2.0 eV, as a mean over polarisations (1.9 across c and 2.0 along c). That is summed over the 3 transitions within about 0.03 eV of the lowest.", "Up to 11 eV, the mean ε₂, smoothed, has peaks of 1.5 at 6.7 eV and 4.5 at 8.0 eV.", "The remaining notes are on the crystal's structure and ground state.", "Its volume ends 8% smaller than in the measured structure from which it began. The calculation leaves out thermal and zero-point expansion.", "Learned potentials relaxed some other structures of this formula and put them higher, and DFT didn't calculate them, so one may still be lower."]}, "run_times": {"this_property": ["HSE06 single point with band energies (6 atoms, 6×6×6 k-mesh, bands at 1 k-point): 18 s on 16 vCPUs (AMD EPYC).", "r²SCAN+rVV10 single point with independent-particle optics, 2 runs (6 atoms, 256 k-points): 7 s (1 k-point for the optics, 11 empty bands) and 25 s (19 empty bands) on 4 vCPUs.", "Together these used 6.9 vCPU-minutes."]}}